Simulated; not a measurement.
{"formula": "Y2RhAgGa4", "space_group": "Amm2", "property": "plasma frequency and Fermi velocity", "method": {"name": "r²SCAN", "program": "The DFT code and BoltzTraP2 26.3.1", "known_error": "In our tests on 28 metals, its plasma frequencies missed the measured ones by 13% in the median and were mostly too high, most of all in the magnets Fe and FeSn, at 1.7 and 2.6 times the measured."}, "notes": ["BoltzTraP2 interpolated the bands from 561 irreducible k-points. The sums over the Fermi surface are at 300 K, without spin–orbit coupling. The plasma frequency is Drude's, unscreened. All electrons are taken to have one mean free path λ, which isn't calculated. Correlations that make electrons heavier are left out."], "values": {"plasma_frequency_eV": 3.87, "rms_fermi_velocity_1e5_m_per_s": 5.22, "resistivity_times_mean_free_path_1e-16_ohm_m2": 17.8, "lowest_plasma_frequency_eV": 3.41, "highest_plasma_frequency_eV": 4.46, "resistivity_times_mean_free_path_along_best_axis_1e-16_ohm_m2": 13.5, "resistivity_times_mean_free_path_along_worst_axis_1e-16_ohm_m2": 22.0}, "structure": {"cell": {"a": 6.619, "b": 4.407, "c": 10.18}, "sites": [["Y", "2a", 0, 0, 0], ["Y", "2b", 0.5, 0, 0.175], ["Rh", "2a", 0, 0, 0.2872], ["Ag", "2b", 0.5, 0, 0.8833], ["Ga", "4c", 0.1907, 0, 0.7122], ["Ga", "4c", 0.2999, 0, 0.458]], "relaxed_in": "r²SCAN", "starting_structure": "a calculated one from the Open Quantum Materials Database"}, "ground_state": {"method": "r²SCAN", "program": "dft", "energy_above_hull_meV_per_atom": 45, "magnetic_order": "none"}, "notes_on_the_results": {"notes": ["The plasma frequency is 4.46 eV along b, 3.67 along c and 3.41 along a, with a root mean square of 3.87. On their own k-mesh, these sums have 0.39 states per eV and atom at the Fermi level.", "The resistivity times λ is 13.5 × 10⁻¹⁶ Ω m² along b, 20.2 along c and 22.0 along a, with a harmonic mean of 17.8."]}, "run_times": {"this_property": ["r²SCAN single point with band energies (8 atoms, 288 k-points, bands at 102 k-points): 25 s on 4 vCPUs (AMD EPYC).", "r²SCAN single point with band energies, 4 runs (8 atoms, 288 k-points): from 17 s (bands at 240 k-points) to 22 s (bands at 320 k-points) on 16 vCPUs (AMD EPYC), summing to 79 s.", "BoltzTraP2, band interpolation and Boltzmann transport, 3 runs (8 atoms): from 4 s (5 bands, 102 irreducible k-points) to 6 s (7 bands, 561 irreducible k-points) on 4 vCPUs (AMD EPYC), summing to 15 s.", "Together these used 24 vCPU-minutes."]}}